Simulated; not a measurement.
{"formula": "BiPuO4", "space_group": "I4_1/amd", "property": "plasma frequency and Fermi velocity", "method": {"name": "r²SCAN+U (U = 1 eV on Pu)", "program": "The DFT code and BoltzTraP2 26.3.1", "known_error": "In our tests on 28 metals, its plasma frequencies missed the measured ones by 13% in the median and were mostly too high, most of all in the magnets Fe and FeSn, at 1.7 and 2.6 times the measured."}, "notes": ["BoltzTraP2 interpolated the bands from 153 irreducible k-points. The sums over the Fermi surface are at 300 K, without spin–orbit coupling. The plasma frequency is Drude's, unscreened. All electrons are taken to have one mean free path λ, which isn't calculated. Correlations that make electrons heavier are left out.", "In reality an actinide's 5f bands are much changed by spin–orbit coupling and by correlation, which are left out, so these figures are only a rough guide wherever those bands reach the Fermi level.", "These figures depend on the U, and this method can leave a real Mott insulator metallic.", "These are the figures of the magnetic order that is given, and can change much with that order.", "The remaining notes are on the crystal's structure and ground state.", "r²SCAN+U can choose the wrong magnetic order, or give one to a crystal that really has none."], "caution": "The crystal's structure or ground state is in some doubt; see the notes after the results.", "values": {"plasma_frequency_eV": 2.25, "rms_fermi_velocity_1e5_m_per_s": 3.17, "resistivity_times_mean_free_path_1e-16_ohm_m2": 31.8, "lowest_plasma_frequency_eV": 1.44, "highest_plasma_frequency_eV": 2.56, "resistivity_times_mean_free_path_along_best_axis_1e-16_ohm_m2": 24.2, "resistivity_times_mean_free_path_along_worst_axis_1e-16_ohm_m2": 84.1, "spin_polarisation_of_current_percent": 48}, "structure": {"origin_choice": 2, "cell": {"a": 5.421, "c": 10.858}, "sites": [["Bi", "4a", 0, 0.75, 0.125], ["Pu", "4b", 0, 0.25, 0.375], ["O", "16f", 0.263, 0, 0]], "relaxed_in": "r²SCAN+U (U = 1 eV on Pu)", "starting_structure": "a calculated one, made by putting other elements into a structure from the Materials Project or the Crystallography Open Database and relaxing it with the learned potential PET-OMat"}, "ground_state": {"method": "r²SCAN+U", "program": "dft", "energy_above_hull_meV_per_atom": 69, "magnetic_order": "ferromagnetic"}, "notes_on_the_results": {"notes": ["The plasma frequency is 2.56 eV in the ab plane and 1.44 along c, with a root mean square of 2.25.", "The resistivity times λ is 24.2 × 10⁻¹⁶ Ω m² in the ab plane and 84.1 along c, with a harmonic mean of 31.8.", "The mean plasma frequency is 1.93 eV for the majority spin and 1.15 eV for the minority spin, which add in squares. In these sums the two spins have 0.17 and 0.08 states per eV and atom, with root-mean-square velocities of 3.32 and 2.83 × 10⁵ m/s. With one relaxation time, the current's spin polarisation is 48%, in favour of the majority spin.", "The remaining notes are on the crystal's structure and ground state.", "The ground state's moments on plutonium are the spins alone, without the orbital moments that spin–orbit coupling brings. The real moments on plutonium, and their order, may be quite different, or they may vanish.", "The crystal comes out as a metal with its U, which suits insulators: a U favours moments, and an order of charges or orbitals that would open a gap can be missed."]}, "run_times": {"this_property": ["r²SCAN+U single point with band energies, 3 runs (12 atoms, 1,024 k-points, spin-polarised): from 40 s (bands at 153 k-points) to 69 s (bands at 50 k-points) on 16 vCPUs (Intel Xeon), summing to 2.9 min.", "BoltzTraP2, band interpolation and Boltzmann transport, 2 runs (12 atoms, 6 bands): 3 s (50 irreducible k-points) and 4 s (153 irreducible k-points) on 4 vCPUs (AMD EPYC).", "Together these used 46 vCPU-minutes."]}}